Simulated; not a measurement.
{"property": "XPS core-level shifts at a defect", "host": "β-Ga₂O₃", "formula": "Ga2O3", "space_group": "C2/m", "defect": "N on a site of O next to N on a site of O", "symbol": "N_O–N_O(0)", "charge": 0, "series": ["Core-level shifts of N in β-Ga₂O₃", "Core-level shifts of the host's atoms around a guest on a site of O next to N on a site of O in β-Ga₂O₃"], "method": "Every value is calculated by DFT, and not measured, in the plane-wave PAW program VASP 6.6.1. The cell has 170 sites, on a lattice from r²SCAN in our DFT code, with one mean-value k-point, a cutoff of 410 eV, a finer grid for the density than usual and the PAW files Ga_d_GW, N and O. The start is the lowest state of this charge in an earlier search of many sites, shapes and spins, in r²SCAN and HSE06. Its relaxation is in the meta-GGA r²SCAN, as a closed shell. That state's bonds, charges and core levels are used to choose at most three atoms, within 5.5 Å of the defect. On that structure, r²SCAN, the screened hybrid HSE06 and the GGA PBEsol give each one's binding energy as the difference of two total energies (ΔSCF), without and with a whole core hole. Its electron leaves the cell, the valence electrons relax, and the atoms and the other core electrons are held. The hole has no spin, and there is no spin–orbit coupling. Such an energy holds a constant of the PAW file, so only its shift is given, from a reference in the same supercell. Our own code aligns each cell with the perfect one by its far atoms' core levels, and takes out the potential of a charged defect's images, as Kumagai and Oba's point charges (Phys. Rev. B 89, 195205) in the crystal's calculated static permittivity. Bader charges are from critic2, with the smooth valence density summed in the whole density's basins, so they can differ from all-electron ones. The warm-ups start from neutral atoms' density, which in a charged cell draws a harmless warning from VASP's mixer (BRMIX).", "definitions": "A positive shift is to a higher binding energy. It's that between two peaks of one sample, with one Fermi level, in the limit of few defects. A defect that moves the Fermi level also moves all the peaks together, which isn't counted. A charged defect's own potential is counted, with no screening by free carriers or by a nearby defect of the other sign. The initial-state part is from the Kohn–Sham core level in the ground state, and the screening part is the rest, which is negative where the electrons screen the hole better than at the reference. The final state is the one that an SCF with a closed shell reached, and there are no satellites, widths or intensities. Few atoms lie beside a dilute defect, so a shift doesn't show that its peak could be seen. A small v is a vacancy.", "lab_check": "This method missed its lab check, whose mark was a mean miss of 25%. On 36 shifts of a host's atom with one or two known bonds changed, r²SCAN's mean miss was 0.63 eV, or 56% of the measured shifts' mean size (59% in HSE06 and 52% in PBEsol). Of the 34 that were measured at 0.3 eV or more, it gave 33 the right sign and 1 almost no shift, but it gave the smaller shift of Si–H in silicon the wrong sign. All are lines of O, C, Si, Ge or As, so no metal's line was checked, and none was measured at a lone defect in a bulk crystal. They are of the same bond at a surface, at an interface or in a film, where its strain, screening and charge differ. Our shift was too large in 13 of the 14 where our defect was charged (mostly O–H), and too small in 15 of the 22 where it was neutral. On 6 shifts between two forms of a guest, mostly in heavily doped or implanted samples, r²SCAN's mean miss was 2.55 eV (89%), with every sign right. Most of that miss is from two shifts in SiO₂ between forms of opposite charge, which it made about 2.5 times too large.", "known_error": "In our tests in r²SCAN, a cell about twice as large moved 35 shifts at 16 charged defects by a mean 0.02 eV (1.5% of their mean size) and at most 0.08, and 12 shifts at 6 neutral ones by a mean 0.04 eV (6%) and at most 0.15, at a deep defect in silicon. A cutoff of 600 eV with harder PAW files for the light elements moved 20 shifts by a mean 0.01 eV (0.7%). Like atoms' core levels in the perfect cells differ by up to 0.04 eV, and mostly by under 0.01, so a shift of under 0.1 eV means little. Searching 61 defects again, with three times the random moves, found a lower state at 7 of their 183 stable charges (4%).", "lines": [{"line": "N 1s", "atom": "N1", "which": "the defect's own N", "neighbours_in_r²SCAN": "1 N at 1.54 Å and 3 Ga at 1.94 to 2.03 Å", "Bader_charge_in_r²SCAN_e": -1.07, "against": "the line of N_O(-1) in the same crystal", "shift_eV": {"r²SCAN": 2.87, "HSE06": 2.92, "PBEsol": 2.74}, "agreement_between_methods": "The three methods agree on the sign. They span 0.18 eV, or 6% of their mean size.", "parts_in_r²SCAN_eV": {"initial_state": 2.83, "screening": 0.04}, "alignment_and_images_included_in_r²SCAN_eV": 0.31, "reference_sites_in_r²SCAN": [{"neighbours": "4 Ga at 1.85 to 1.97 Å", "Bader_charge_e": -1.59}]}, {"line": "Ga 2p", "atom": "Ga6", "which": "the Ga whose bonds the defect changes most, or one of several such, which is on or near a site of its own, 1.9 Å from the nearest part of the defect", "neighbours_in_r²SCAN": "3 O at 1.84 to 1.87 Å and 1 N at 1.94 Å", "Bader_charge_in_r²SCAN_e": 1.83, "against": "the line of Ga on the same kind of site in the perfect crystal", "shift_eV": {"r²SCAN": -0.08, "HSE06": -0.08, "PBEsol": -0.06}, "shift_from_the_mean_line_of_all_its_sites_eV": {"r²SCAN": -0.03, "HSE06": -0.03, "PBEsol": 0.01}, "agreement_between_methods": "The three methods agree that it's within 0.1 eV of zero. They span 0.02 eV.", "parts_in_r²SCAN_eV": {"initial_state": 0.09, "screening": -0.17}, "alignment_and_images_included_in_r²SCAN_eV": 0.01, "reference_sites_in_r²SCAN": [{"is_this_atom's": true, "share": 0.5, "neighbours": "4 O at 1.84 to 1.87 Å", "Bader_charge_e": 1.91, "shift_from_the_mean_eV": 0.04}, {"share": 0.5, "neighbours": "6 O at 1.94 to 2.08 Å", "Bader_charge_e": 2.0, "shift_from_the_mean_eV": -0.04}]}, {"line": "O 1s", "atom": "O10", "which": "of the O at and around the defect, the one with the largest initial-state shift, which is on or near a site of its own, 2.7 Å from the nearest part of the defect", "neighbours_in_r²SCAN": "4 Ga at 1.87 to 2.10 Å", "Bader_charge_in_r²SCAN_e": -1.31, "against": "the line of O on the same kind of site in the perfect crystal", "shift_eV": {"r²SCAN": -0.15, "HSE06": -0.15, "PBEsol": -0.13}, "shift_from_the_mean_line_of_all_its_sites_eV": {"r²SCAN": -0.05, "HSE06": -0.05, "PBEsol": -0.02}, "agreement_between_methods": "The three methods agree on the sign. They span 0.02 eV, or 14% of their mean size.", "parts_in_r²SCAN_eV": {"initial_state": -0.2, "screening": 0.05}, "alignment_and_images_included_in_r²SCAN_eV": 0.01, "reference_sites_in_r²SCAN": [{"is_this_atom's": true, "share": 0.33, "neighbours": "4 Ga at 1.87 to 2.08 Å", "Bader_charge_e": -1.31, "shift_from_the_mean_eV": 0.1}, {"share": 0.33, "neighbours": "3 Ga at 1.84 to 1.94 Å", "Bader_charge_e": -1.3, "shift_from_the_mean_eV": 0.12}, {"share": 0.33, "neighbours": "3 Ga at 1.84 to 1.94 Å", "Bader_charge_e": -1.3, "shift_from_the_mean_eV": -0.22}]}], "structure_in_r²SCAN": {"shape": "One N lies 0.63 Å from a 3-fold site of O, with 1 N at 1.54 Å and 3 Ga at 1.94 to 2.03 Å. One N lies 0.64 Å from a 3-fold site of O, with 1 N at 1.54 Å and 3 Ga at 1.94 to 2.03 Å. Those two atoms are 1.54 Å apart. The site of O that holds N is of kind 2 of 3, which has 3 Ga at 1.84 to 1.94 Å in the perfect crystal. The site of O that holds N is of kind 2 of 3, which has 3 Ga at 1.84 to 1.94 Å in the perfect crystal.", "largest_force_eV_per_Å": 0.03, "triplet_above_the_closed_shell_at_this_structure_and_k_point_eV": 3.53, "nearest_and_most_shifted_atoms": {"columns": "atom, x, y and z (Å from the defect's middle), Bader charge (e), and initial-state shift (eV; Ga 2p, N 1s and O 1s) from its own site in the perfect crystal, or for one of the defect's own atoms from its reference", "rows": ["N1 0.186 0.000 -0.749 -1.07 +2.83", "N2 -0.186 0.000 0.750 -1.07 +2.83", "Ga3 0.684 -1.520 1.586 +1.83 +0.08", "Ga4 -0.685 1.521 -1.584 +1.83 +0.08", "Ga5 -0.686 -1.519 -1.591 +1.83 +0.09", "Ga6 0.685 1.520 1.591 +1.83 +0.09", "Ga7 -2.200 0.000 0.976 +1.94 +0.03", "Ga8 2.202 -0.002 -0.975 +1.94 +0.03", "O9 -2.109 1.600 -0.382 -1.31 -0.19", "O10 2.109 -1.601 0.384 -1.31 -0.20", "O11 2.110 1.598 0.389 -1.31 -0.19", "O12 -2.110 -1.599 -0.388 -1.31 -0.19", "O13 2.498 1.498 -2.180 -1.30 +0.04", "O14 -2.497 1.499 2.182 -1.30 +0.03", "O15 2.496 -1.501 -2.181 -1.30 +0.04", "O16 -2.499 -1.500 2.179 -1.30 +0.04", "O17 -1.118 -1.502 -3.383 -1.30 +0.10", "Ga18 -3.945 1.531 -1.058 +2.00 -0.10", "O19 -4.116 3.064 0.366 -1.31 -0.11", "O20 4.115 -3.065 -0.364 -1.31 -0.11"]}, "references": {"N_O(-1)": "One N lies on a 4-fold site of O, with 4 Ga at 1.85 to 1.97 Å. The site of O that holds N is of kind 1 of 3, which has 4 Ga at 1.87 to 2.07 Å in the perfect crystal."}, "primitive_cell_Å": ["0.0000 3.0398 0.0000", "-1.3888 0.0000 5.6410", "6.1283 -1.5199 0.0022"], "supercell_matrix": [[-2, -2, -1], [-4, 1, 0], [1, -1, -2]], "nearest_image_Å": 12.6}, "run_times": ["r²SCAN relaxation in VASP, with core levels and a triplet's single point, 2 runs (170 atoms): 1,278 to 1,940 s each on 16 vCPUs (AMD EPYC, Intel Xeon).", "r²SCAN relaxation of the perfect cell in VASP, with core levels (170 atoms): 1,010 s on 16 vCPUs (AMD EPYC).", "r²SCAN single point in VASP, and its Bader charges in critic2, 3 runs (170 atoms): 513 to 614 s each on 16 vCPUs (AMD EPYC, Intel Xeon).", "r²SCAN single points without a core hole and with each, in VASP, from a semilocal warm-up, 4 runs (170 atoms): 1,488 to 2,180 s each on 16 vCPUs (AMD EPYC).", "HSE06 single point without a core hole, in VASP, from a semilocal warm-up, 3 runs (170 atoms): 2,408 to 3,165 s each on 16 vCPUs (AMD EPYC, Intel Xeon).", "HSE06 single point with a core hole, in VASP, from a semilocal warm-up, 9 runs (170 atoms): 2,048 to 3,705 s each on 16 vCPUs (AMD EPYC, Intel Xeon).", "PBEsol single points without a core hole and with each, in VASP, from a semilocal warm-up, 4 runs (170 atoms): 427 to 2,271 s each on 16 vCPUs (AMD EPYC, Intel Xeon).", "PBEsol single point without a core hole, in VASP, from a semilocal warm-up (170 atoms): 371 s on 16 vCPUs (AMD EPYC)."]}